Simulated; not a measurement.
{"formula": "Rb3Eu(BO3)2", "space_group": "Pnnm", "property": "effective masses", "method": {"name": "r²SCAN without spin–orbit coupling or phonons, as the bare bands' conductivity masses, averaged over each edge's carriers at 300 K", "program": "The DFT code and BoltzTraP2 26.3.1"}, "notes": ["A carrier's mass is the harmonic mean over directions.", "The distance to the next band is the least at one k-point, among the states within 0.1 eV of the edge.", "A density-of-states mass is that of one band with both spins which would hold as many carriers.", "Spin–orbit coupling on its heavy atoms can change the masses markedly.", "The moments are held in their order, which a real crystal may have lost at 300 K. Another order, even of nearly the same energy, can halve or double a heavy mass.", "The remaining notes are on the crystal's structure and ground state.", "r²SCAN puts Eu's filled 4f levels too high, which narrows the gap of a compound of divalent Eu or closes it, and its volume can be 5% too small. It also binds trivalent Eu too weakly, by about 0.6 eV for each Eu atom beyond its usual error, in our test against measurement.", "Beside the open 4f shell of trivalent Ce, Eu or Yb, the gap in r²SCAN usually opens at the 4f levels, and was 4 to 8 times too narrow in our tests on five oxides.", "r²SCAN can choose the wrong magnetic order, or give one to a crystal that really has none."], "caution": "Some of these results are doubtful; see the notes after them.", "values": {"electron_mass_mₑ": 7.6, "electron_masses_by_direction_mₑ": {"along c": 5.8, "along b": 7.2, "along a": 12}, "electron_density_of_states_mass_mₑ": 4.1, "effective_density_of_conduction_states_at_300_K_per_cm3": 2.1e+20, "conduction_bottom_at": "Γ", "distance_to_the_next_conduction_band_of_its_spin_eV": 0.0, "distance_to_the_conduction_bottom_of_the_other_spin_eV": 3.28, "hole_mass_mₑ": 2.6, "hole_masses_by_direction_mₑ": {"along c": 1.4, "along b": 2.5, "along a": 35}, "hole_density_of_states_mass_mₑ": 2.9, "effective_density_of_valence_states_at_300_K_per_cm3": 1.2e+20, "valence_top_at": "Γ", "distance_to_the_next_valence_band_of_its_spin_eV": 0.0, "distance_to_the_valence_top_of_the_other_spin_eV": 0.17}, "structure": {"cell": {"a": 7.104, "b": 9.61, "c": 5.695}, "sites": [["Rb", "2a", 0, 0, 0], ["Rb", "4g", 0.2298, 0.3335, 0], ["Eu", "2d", 0, 0.5, 0.5], ["B", "4g", 0.2305, 0.6672, 0], ["O", "4g", 0.3074, 0.7997, 0], ["O", "8h", 0.191, 0.6009, 0.211]], "relaxed_in": "r²SCAN", "starting_structure": "a guess, made by putting other elements into another crystal's structure, and relaxing or resizing it with learned potentials"}, "ground_state": {"method": "r²SCAN", "program": "dft", "energy_above_hull_meV_per_atom": 0, "magnetic_order": "ferromagnetic"}, "notes_on_the_results": {"notes": ["The gap of these bands, 0.27 eV, is well under HSE06's, 2.55, so their edges may be other states than the real ones, or have other shapes.", "The remaining notes are on the crystal's structure and ground state.", "Its Eu has a moment of about 6 μB, which marks it as trivalent, or nearly so. The real trivalent ion has no moment in its ground state, since its orbital moment, which is left out here, cancels its spin. r²SCAN also puts its one empty majority-spin 4f level at or just above the Fermi level, which closes any real gap or makes it far too narrow."], "on_the_method": {"known_error": "We have no test on magnets or on bands as narrow as its electrons', whose masses depend strongly on the functional, and whose real carriers often hop as small polarons."}}, "run_times": {"this_property": ["r²SCAN single point with band energies, 7 runs (24 atoms, 128 k-points, spin-polarised): from 32 s (bands at 4 k-points) to 90 s (bands at 320 k-points) on 16 vCPUs, summing to 6.3 min.", "BoltzTraP2, band interpolation and Boltzmann transport (24 atoms, 12 bands, 346 irreducible k-points): 9 s on 4 vCPUs (AMD EPYC).", "Together these used 1.7 vCPU-hours."]}}